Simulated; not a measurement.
{"formula": "Cs4Hg2ZnBi2", "space_group": "C2/m", "property": "electric field gradients and quadrupole couplings", "method": {"name": "r²SCAN+rVV10", "program": "dft", "known_error": "These runs use's own PAW data, which differ from the ground state's."}, "notes": ["Spin–orbit coupling is left out, which can move the gradients at and beside Hg and Bi. In our tests it moved some heavy elements' by next to nothing, and Bi's in Bi₂Se₃ by over half.", "We haven't compared a gradient at Hg with measurement, so the known error doesn't cover it.", "The remaining notes are on the crystal's structure and ground state.", "The ground state's two gaps alone don't show whether spin–orbit coupling has inverted the bands.", "Without spin–orbit coupling, the gap in r²SCAN+rVV10 of a compound of Pb, Bi or Po can be far wider than the real one, as it is in PbTe and Bi₂Te₃.", "With spin–orbit coupling a gap in r²SCAN+rVV10 is usually too narrow, unless the bands are inverted, so it needn't be nearer the real one than the gap without."], "caution": "Some of these results are doubtful; see the notes after them.", "structure": {"cell": {"a": 13.347, "b": 9.773, "c": 6.107, "beta": 89.47}, "sites": [["Cs", "8j", 0.1141, 0.2648, 0.7006], ["Hg", "4i", 0.3359, 0, 0.8142], ["Zn", "2a", 0, 0, 0], ["Bi", "4i", 0.1641, 0, 0.2087]], "relaxed_in": "r²SCAN+rVV10", "starting_structure": "a calculated one from the Alexandria database"}, "values": {"sites": {"Cs": {"Vzz_1e21_V_per_m2": 5.11, "asymmetry": 0.52, "isotope": "133Cs", "quadrupole_coupling_size_MHz": 0.424, "highest_NQR_line_MHz": 0.088}, "Hg": {"Vzz_1e21_V_per_m2": -38.3, "asymmetry": 0.09, "isotope": "201Hg", "quadrupole_coupling_size_MHz": 358, "highest_NQR_line_MHz": 179}, "Zn": {"Vzz_1e21_V_per_m2": -14.7, "asymmetry": 0.06, "isotope": "67Zn", "quadrupole_coupling_size_MHz": 43.3, "highest_NQR_line_MHz": 13.0}, "Bi": {"Vzz_1e21_V_per_m2": -24.4, "asymmetry": 0.88, "Vzz_axis": "along b", "isotope": "209Bi", "quadrupole_coupling_size_MHz": 249, "highest_NQR_line_MHz": 38.9}}}, "ground_state": {"method": "r²SCAN+rVV10", "program": "dft", "energy_above_hull_meV_per_atom": 55, "magnetic_order": "none"}, "notes_on_the_results": {"notes": ["The gradients are for atoms at rest. Vzz is the tensor's principal value of largest size. A coupling is the size of eQVzz/h, for the isotope's tabulated quadrupole moment Q (Stone, IAEA, INDC(NDS)-0833, 2021, and for Bi arXiv:2503.19488).", "By Löwdin's projections in the DFT code, Bi's p orbital along the axis of Vzz holds 1.41 electrons, and the two across it 1.32 each on average. These counts move charge from anions to cations, so they compare only between sites with like neighbours, and to about 0.03 electron. In our tests an imbalance of under 0.2 electron followed the gradient poorly.", "Where the asymmetry is near 1, Vzz's sign and axis say little."]}, "run_times": {"this_property": ["r²SCAN+rVV10 single point with electric field gradients (9 atoms, 90 k-points): 46 s on 4 vCPUs (Intel Xeon).", "r²SCAN+rVV10 single point (9 atoms, 90 k-points): 20 s on 4 vCPUs (AMD EPYC).", "Together these used 4.4 vCPU-minutes."]}}